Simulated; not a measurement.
{"formula": "CoTi2S4", "space_group": "Fd-3m", "property": "Bader charges", "method": {"name": "r²SCAN, with Bader's analysis of the density", "program": "our DFT code", "known_error": "In our tests on over 100 crystals, our DFT code's and VASP's mean charges of an element differed by 0.01 e in the median, and by about 0.3 e at most, in perchlorates, where our DFT code's match a calculation with all the electrons."}, "notes": ["A Bader charge is not an oxidation state: in a salt it's usually smaller, and in an alloy it also counts how the atoms share the space.", "Our own script averages the atoms' charges, and gives any maximum of the density on a bond between two like atoms of a non-metal or metalloid to those atoms.", "Electrons between the atoms, as in an electride, count as an atom's unless the density has a maximum there.", "The remaining notes are on the crystal's structure and ground state.", "Without a U, r²SCAN can turn an insulating sulfide or selenide with moments into a metal, as r²SCAN did GaV₄S₈ in our tests, though most such metals had no gap in HSE06 either.", "r²SCAN can give a metal moments that are too large, or that the real one lacks, and can choose the wrong order."], "values": {"mean_charges_e": {"Co": 0.89, "Ti": 1.74, "S": -1.09}, "mean_basin_volumes_Å3": {"Co": 12.8, "Ti": 9.5, "S": 23.7}}, "structure": {"origin_choice": 2, "cell": {"a": 10.037}, "sites": [["Co", "8a", 0.125, 0.125, 0.125], ["Ti", "16d", 0.5, 0.5, 0.5], ["S", "32e", 0.2543, 0.2543, 0.2543]], "relaxed_in": "r²SCAN", "starting_structure": "a calculated one from the Alexandria database"}, "ground_state": {"method": "r²SCAN", "program": "our DFT code", "energy_above_hull_meV_per_atom": 30, "magnetic_order": "ferrimagnetic"}, "notes_on_the_results": {"notes": ["The remaining notes are on the crystal's structure and ground state.", "The crystal lies 30 meV per atom above another structure of this formula, one from the Materials Project in space group C2/m."]}, "run_times": {"this_property": ["Our DFT code, r²SCAN single point with Bader charges (14 atoms, 7×7×7 k-mesh, spin-polarised): 78 s on 4 vCPUs (Intel Xeon)."]}}